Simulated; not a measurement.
{"title": "A matched pair for the selective deposition of Ru: RuO₄, with PhSH as the inhibitor, on Cu(111) and on SiOCH", "precursor": "RuO₄ [ruthenium tetroxide]", "inhibitor": "PhSH [benzenethiol]", "co-reactant": "H₂ [hydrogen]", "series": ["Selective deposition: RuO₄ [ruthenium tetroxide], after each inhibitor, on two surfaces. The first is bare Cu(111), and the second is methylated amorphous SiO₂ (a model of SiOCH), with 2.8 Si–CH₃ and 1.4 OH per nm²"], "method": "Plane-wave PAW DFT, on periodic slabs. Learned potentials quenched any glass and proposed the poses and paths, and r²SCAN+rVV10 refined the lowest, so it gives the structures, bond lengths and charges. The other functionals' energies are single points on those structures, with hybrids only where the slab has a gap. A lower pose or path may exist, and only a few sorts of first reaction were searched. On a layer those were up to three sorts at what is left of the surface, and one attack on the inhibitor.", "known_errors": "Such calculations failed our test of whether they predict a measured selectivity. A kinetic rule, which we fixed beforehand, turned their energies into a call of growth on one surface, on the other, or with no selectivity. It was right for 22 of 50 published cases (44%), where always saying “no selectivity” is right for 25. Of the 25 selective cases it got 6 and had 3 backwards, and it called 9 of the other 25 selective. Where all the functionals agreed it was right for 19 of 38. On 24 further cases it got 11, as does that same guess. This tests the slabs, the energies and that rule together, and says nothing of any one energy's accuracy. The simpler comparisons of rates that are given here weren't tested themselves, and neither they nor the methods' agreement should be read as a forecast of whether or where a film grows. Each surface is one small, ideal patch, which is taken to stay as it is. A rate is that of the most reactive site that was found, however scarce, so a face with few such sites can seem as reactive as one with many. Steps, grain boundaries, dirt, later reactions, the precursor's decomposition in the gas and the growth of nuclei are left out, so a ratio of first steps' rates isn't a film's selectivity. This method's transition states missed our check against measurements: r²SCAN+rVV10 put 18 of 19, mostly of small molecules on silicon and metals, lower against the gas than experiments do, and was off by 0.38 eV on average (76% of their mean size, or 3.7 decades in a rate at 250 °C), and rev-vdW-DF2 by 0.30 eV (59%). A second check judged r²SCAN+rVV10's mean errors by pass marks that we fixed beforehand. Its measurements are mostly of small molecules, and its desorptions mostly of weakly bound ones, near 200 K. The 55 free-energy barriers to desorption from metals were 22% off, mostly too high, which passes, but is no better than guessing one value for all (rev-vdW-DF2 was 30% off, mostly too low, and misses). Without Au and Ag r²SCAN+rVV10's error is 32%, which would miss. The 31 on bare oxides and graphite were 18% off, which passes (rev-vdW-DF2 was 29% off, and misses). The 20 prefactors of desorption were 1.5 decades off, mostly too high, which only just passes, but is no better than guessing one value for all. The 16 free-energy barriers to a first reaction on metals were 26% off, mostly too low, which misses (rev-vdW-DF2 was 26% off, mostly too low, and misses). The 14 free-energy barriers to a layer's decomposition on metals were 51% off, mostly too high, which misses, and is no better than guessing one value for all (rev-vdW-DF2 was 50% off, and misses). The worst was four times too high, in a perfect layer that left its fragments no free site, and 3 more layers gave no value. The 10 chances that a precursor reacts at a collision were 4.2 decades off, too high in 8, which misses, and is no better than guessing one value for all (rev-vdW-DF2 was 4.0 decades off, too high in 8, and misses). About half of those references are our estimates from the dose that saturates a face, whereas the calculation is for its best site. The 12 chances that H₂ or CH₄ reacts at a collision with a metal were 1.6 decades off, too high in 12, which passes (rev-vdW-DF2 was 1.0 decades off, too high in 10, and passes). The 43 full layers' densities were 27% off, which misses. On metals the outcome was right for 42 of 43 molecules that react on heating, and 18 of 27 that leave whole, which misses. Another 5 of its slowest cases hadn't ended. No rate was checked for a precursor of Mo, Ru or Hf, on a native oxide, or for any precursor on a layer. The SiOCH slab may not be in its lowest form. ", "definitions": "Energies are electronic ones, in eV, with no zero-point term. A binding energy, a top and a reaction energy count from the surface and the molecule apart, and are negative where they lie lower. A reaction's top is its highest saddle, or what stands in for one, and its products may lie higher still. Its barrier is that top above the whole molecule's bound state, as it's given. No barrier was searched between that state and the gas or a path's start, so the desorption barrier is taken as the binding's size. A reaction's values are those of the site where its path was followed, and its product may lie lower at another. A table of the fastest reaction's rates takes each method's own fastest at each temperature. But on a layer each reaction's way in from the gas was followed too, and gives the top where it's the harder step. A layer's loss counts from the intact layer, with any co-reactant apart. It's that of one of the better-held molecules, so a weaker one may go sooner, and the last ones later. A method that has no value for it is given r²SCAN+rVV10's in the fates. Those and the uptakes are a freshly dosed layer's, before any co-reactant. A star marks what is bound to the surface, and ·H a molecule or ligand that has taken up a hydrogen.", "rates": {"about": "Rates are by transition-state theory, from each named method's energies on r²SCAN+rVV10's structures, with a value for each temperature. The spread is the range of the methods' logarithms. rev-vdW-DF2 and optB88-vdW are close kin, so their agreement shows little. Gases are ideal, with their translation, rigid rotation, symmetry number and spin. Calculated vibrations are r²SCAN+rVV10's harmonic ones, of the whole molecule and of the surface's light atoms that it engages. A small imaginary one counts as real, and any under 50 cm⁻¹ is raised to that. Vibrations from the clean face are r²SCAN+rVV10's harmonic ones for the same sort of state without the inhibitor, so they leave out any entropy that crowding takes. Estimated vibrations come from a rule of ours, which turns a gas's rigid motions into soft vibrations and is fitted to calculated ones, so their prefactors are only typical ones. On 919 calculated states, most of them outside that fit, it misses the free energy's thermal part by 12% on average (about 13-fold in a rate at 280 °C), and by far more with bulky ligands, so it's shifted to match a like calculated state where there is one. Every site is taken to cover 0.2 nm², to match the calculated one, to ignore its neighbours and to trap each molecule that strikes it while it's empty. Desorption follows from that by detailed balance. “At once” marks a constant over kT/h, about 10¹³ s⁻¹, where this theory fails and no spread is given. A reaction's rate is how fast an unreacted site is converted for good, if that were its only reaction. A product can fall back until its by-product leaves, or until a further step uses it up, which is assumed to take a second. Only the time that a site spends unreacted is counted, unless a reaction's note says otherwise, so a rate can exceed that step's. A layer's group that leaves as a molecule counts as lost only once it's in the gas. An H atom that splits off an arriving molecule on a metal is assumed not to return. The rate includes the wait for a molecule, so it can't exceed the collisions, and methods that all reach that limit may still differ on the barrier. Tunnelling, other conformers and a weakly bound molecule's free gliding are left out, so the spread isn't the whole error. These are single steps on an ideal face, and not rates of growth.", "celsius": [150, 250, 350], "pressures_Pa": {"precursor": 10, "inhibitor": 100, "co-reactant": 100}}, "surfaces": {"Cu(111)": {"is": "bare Cu(111)", "work_function_eV": {"r²SCAN+rVV10": 4.93}}, "SiOCH": {"is": "methylated amorphous SiO₂ (a model of SiOCH), with 2.8 Si–CH₃ and 1.4 OH per nm²", "note": "This is one patch of 1.5 nm² of one glass, whose sites differ from each other and from other patches'. It has strained small rings, and hollows about 5 Å deep. Its methyls are all on top, where a real low-k film also has them inside, and often pores.", "slab's_band_edges_from_the_vacuum_eV": {"r²SCAN+rVV10": {"highest_filled": -7.73, "lowest_empty": -1.43}, "HSE06-D3(BJ)": {"highest_filled": -8.57, "lowest_empty": -1.24}}}}, "precursor_on_the_clean_surfaces": {"Cu(111)": {"cell": "0.88 nm², 64 atoms before the gas, 4×4 k-points and 540 eV", "whole_molecule": {"held_by": "9 bonds between its O and the face's Cu and 1 bond between its Ru and the face's Cu", "shortest_distances_Å": {"its O to the face's Cu": 1.97, "its Ru to the face's Cu": 2.66}, "its_most_stretched_bond": "Ru–O, by 14%", "bader_charge_of_the_bound_molecule_e": -1.94, "binding_energy_eV": {"r²SCAN+rVV10": -3.62, "rev-vdW-DF2": -2.58, "optB88-vdW": -2.7, "spread": "1.04 eV (29%)"}, "vibrations": "calculated", "desorption": {"log10_prefactor_per_second_at_250_C": 16.9, "log10_rate_constant_per_second": {"r²SCAN+rVV10": [-25.5, -17.4, -11.9], "rev-vdW-DF2": [-13.1, -7.3, -3.5], "optB88-vdW": [-14.5, -8.4, -4.4], "spread": [12.4, 10.1, 8.4]}}}, "fastest_reaction_by_r²SCAN+rVV10_at_250_C": {"equation": "RuO₄ → RuO₃* + O*", "doubts": ["Some of these results are doubtful; see the notes after them."], "sort": "scission of its Ru–O bond", "lengths_at_its_top_Å": {"Ru–O, parting": 2.71}, "bader_charge_of_the_gas's_atoms_at_its_end_e": -2.28, "reaction_energy_eV": {"r²SCAN+rVV10": -3.31, "rev-vdW-DF2": -2.19, "optB88-vdW": -2.28, "spread": "1.12 eV (34%)"}, "vibrations": "calculated", "log10_prefactor_per_second_at_250_C": 13.0, "notes_on_the_results": {"doubts": ["By r²SCAN+rVV10 at 250 °C its product mostly falls back, so its rate rests on the assumed further step, and would be higher if that is quicker, as when its parts move apart on the metal or one of them desorbs.", "One of its bonds parts where no saddle was located, so its saddle is that of another stage.", "Its reaction energy is that of a lower form of the product, to which no way was calculated."]}}}, "SiOCH": {"cell": "1.45 nm², 109 atoms before the gas, 1×1 k-points and 540 eV", "doubts": ["Some of these results are doubtful; see the notes after them."], "whole_molecule": {"held_by": "1 hydrogen bond between its O and the face's H", "shortest_distances_Å": {"its O to the face's H": 2.04}, "bader_charge_of_the_bound_molecule_e": -0.03, "binding_energy_eV": {"r²SCAN+rVV10": -0.6, "rev-vdW-DF2": -0.48, "optB88-vdW": -0.69, "HSE06-D3(BJ)": -0.7, "ωB97M-V": -0.58, "spread": "0.22 eV (37%)"}, "vibrations": "calculated", "desorption": {"log10_prefactor_per_second_at_250_C": 15.4, "log10_rate_constant_per_second": {"r²SCAN+rVV10": [9.5, 10.7, 11.4], "rev-vdW-DF2": [11.0, 11.9, 12.5], "optB88-vdW": [8.5, 9.8, 10.7], "HSE06-D3(BJ)": [8.4, 9.8, 10.6], "ωB97M-V": [9.8, 10.9, 11.6], "spread": [2.6, 2.1, 1.9]}}}, "fastest_reaction_by_r²SCAN+rVV10_at_250_C": {"equation": "C–H* + RuO₄ → C–(RuO₄·H)*", "doubts": ["Some of these results are doubtful; see the notes after them."], "sort": "addition of the face's C–H to two of its oxo ligands", "lengths_at_its_top_Å": {"C–H, parting": 1.49, "H–O, forming": 1.12, "O–C, forming": 2.27}, "bader_charge_of_the_gas's_atoms_at_its_end_e": -1.21, "reaction_energy_eV": {"r²SCAN+rVV10": -1.36, "rev-vdW-DF2": -1.07, "optB88-vdW": -1.23, "HSE06-D3(BJ)": -2.16, "ωB97M-V": -2.54, "spread": "1.47 eV (108%)"}, "vibrations": "calculated", "log10_prefactor_per_second_at_250_C": 11.5, "notes_on_the_results": {"doubts": ["Its reaction energy is that of a lower form of the product, to which no way was calculated."]}}, "other_reactions": [{"equation": "O–H* + RuO₄ → O–RuO₃(OH)*", "r²SCAN+rVV10": {"reaction_energy_eV": 0.54}, "notes_on_the_results": {"doubts": ["At 250 °C its product mostly falls back."]}}], "notes_on_the_results": {"doubts": ["The search for poses also met a reacted state at about -1.7 eV in r²SCAN+rVV10, below the bound molecule and every product on the surface that is given. No path to it is given, so the molecule may be held more firmly than these values and rates suggest."]}}}, "inhibitor_on_the_clean_surfaces": {"Cu(111)": {"cell": "0.88 nm², 64 atoms before the gas, 4×4 k-points and 510 eV", "whole_molecule": {"held_by": "1 bond between its S and the face's Cu", "shortest_distances_Å": {"its S to the face's Cu": 2.39}, "bader_charge_of_the_bound_molecule_e": 0.06, "binding_energy_eV": {"r²SCAN+rVV10": -1.17, "rev-vdW-DF2": -0.87, "optB88-vdW": -0.97, "spread": "0.30 eV (26%)"}, "vibrations": "calculated", "desorption": {"log10_prefactor_per_second_at_250_C": 17.1, "log10_rate_constant_per_second": {"r²SCAN+rVV10": [4.4, 6.8, 8.5], "rev-vdW-DF2": [7.9, 9.7, 10.9], "optB88-vdW": [6.7, 8.7, 10.1], "spread": [3.5, 2.9, 2.4]}}}, "fastest_reaction_by_r²SCAN+rVV10_at_250_C": {"equation": "PhSH → SPh* + H*, by S–H scission", "sort": "scission of its S–H bond", "lengths_at_its_top_Å": {"S–H, parting": 1.7}, "bader_charge_of_the_gas's_atoms_at_its_end_e": -0.71, "reaction_energy_eV": {"r²SCAN+rVV10": -2.11, "rev-vdW-DF2": -1.5, "optB88-vdW": -1.49, "spread": "0.62 eV (29%)"}, "vibrations": "calculated", "log10_prefactor_per_second_at_250_C": 12.9}, "other_reactions": [{"equation": "PhSH → SH* + C₆H₅*", "r²SCAN+rVV10": {"reaction_energy_eV": -1.44}, "notes_on_the_results": {"doubts": ["At 250 °C its product mostly falls back."]}}]}, "SiOCH": {"cell": "1.45 nm², 109 atoms before the gas, 1×1 k-points and 540 eV", "whole_molecule": {"held_by": "1 hydrogen bond between its S and the face's H", "shortest_distances_Å": {"its S to the face's H": 2.5}, "bader_charge_of_the_bound_molecule_e": 0.05, "binding_energy_eV": {"r²SCAN+rVV10": -0.81, "rev-vdW-DF2": -0.78, "optB88-vdW": -1.03, "HSE06-D3(BJ)": -0.98, "ωB97M-V": -0.88, "spread": "0.25 eV (31%)"}, "vibrations": "calculated", "desorption": {"log10_prefactor_per_second_at_250_C": 17.0, "log10_rate_constant_per_second": {"r²SCAN+rVV10": [8.8, 10.4, 11.4], "rev-vdW-DF2": [9.1, 10.6, 11.6], "optB88-vdW": [6.1, 8.2, 9.6], "HSE06-D3(BJ)": [6.7, 8.7, 10.0], "ωB97M-V": [7.8, 9.6, 10.8], "spread": [3.0, 2.4, 2.0]}}}, "fastest_reaction_by_r²SCAN+rVV10_at_250_C": {"equation": "OH* + PhSH → SPh* + H₂O", "sort": "condensation of its S–H with the face's O–H group", "lengths_at_its_top_Å": {"S–H, parting": 1.79, "Si–O, parting": 1.8, "H–O, forming": 1.1, "Si–S, forming": 2.47}, "reaction_energy_with_the_by_product_in_the_gas_eV": {"r²SCAN+rVV10": 0.53, "rev-vdW-DF2": 0.48, "optB88-vdW": 0.4, "HSE06-D3(BJ)": 0.35, "ωB97M-V": 0.46, "spread": "0.18 eV (34%)"}, "the_same_with_the_product_settled_to_a_lower_form_which_the_rates_do_not_use_eV": {"r²SCAN+rVV10": 0.33, "rev-vdW-DF2": 0.27, "optB88-vdW": 0.17, "HSE06-D3(BJ)": 0.1, "ωB97M-V": 0.22, "spread": "0.23 eV (70%)"}, "desorption_barrier_of_the_by_product_eV": {"r²SCAN+rVV10": 0.36, "rev-vdW-DF2": 0.32, "optB88-vdW": 0.39, "HSE06-D3(BJ)": 0.34, "ωB97M-V": 0.34, "spread": "0.07 eV (19%)"}, "vibrations": "calculated", "log10_prefactor_per_second_at_250_C": 11.8}, "other_reactions": [{"equation": "PhSH → SPh* + H*, by S–H scission, opening one of the face's Si–O bonds", "doubts": ["Some of these results are doubtful; see the notes after them."], "r²SCAN+rVV10": {"reaction_energy_eV": -1.23}, "notes_on_the_results": {"doubts": ["Its saddle is very loose, or another motion's."]}}]}}, "inhibitor_layers": {"Cu(111)": {"form": "a layer of C₆H₅S from PhSH, held by S–Cu bonds (PhSH → C₆H₅S* + ½ H₂)", "molecules_in_the_cell": 8, "molecules_per_nm2": 5.4, "height_Å": 6.9, "bonds_to_the_face": {"S–Cu": {"for_each_molecule": 3.0, "mean_Å": 2.31}}, "share_of_the_face_hidden_from_above": 1.0, "widest_opening_from_above_Å": 0.1, "widest_opening_with_one_missing_Å": 1.7, "energy_of_adding_the_first_eV": {"r²SCAN+rVV10": -1.88, "rev-vdW-DF2": -1.42, "optB88-vdW": -1.44, "spread": "0.46 eV (24%)"}, "loss_by_heat": {"equation": "2 C₆H₅S* → (C₆H₅S)₂", "doubts": ["Some of these results are doubtful; see the notes after them."], "reaction_energy_with_the_by_product_in_the_gas_eV": {"r²SCAN+rVV10": 2.64, "rev-vdW-DF2": 1.85, "optB88-vdW": 2.14, "spread": "0.79 eV (30%)"}, "vibrations": "calculated and estimated", "log10_rate_per_molecule_per_second": {"r²SCAN+rVV10": [-10.6, -6.0, -2.8], "rev-vdW-DF2": [-6.1, -2.4, 0.2], "optB88-vdW": [-5.7, -2.0, 0.5], "spread": [4.9, 4.0, 3.3]}, "notes_on_the_results": {"doubts": ["A constrained structure stands in for its transition state, so its rate is rough.", "The layer is crowded, in that its weakest molecule gains 0.5 eV less than a lone one in r²SCAN+rVV10. Any one molecule's loss can relieve that, so a fast loss may only thin the layer."]}}, "loss_by_H₂": {"equation": "C₆H₅S* + H₂ → PhSH + H*", "doubts": ["Some of these results are doubtful; see the notes after them."], "reaction_energy_with_the_by_product_in_the_gas_eV": {"r²SCAN+rVV10": 1.31, "rev-vdW-DF2": 1.07, "optB88-vdW": 1.31, "spread": "0.24 eV (18%)"}, "the_same_with_the_product_settled_to_a_lower_form_which_the_rates_do_not_use_eV": {"r²SCAN+rVV10": 0.89, "rev-vdW-DF2": 0.59, "optB88-vdW": 0.78, "spread": "0.30 eV (34%)"}, "vibrations": "calculated", "log10_rate_per_molecule_per_second": {"r²SCAN+rVV10": [-6.7, -4.6, -3.2], "rev-vdW-DF2": [-7.1, -4.9, -3.5], "optB88-vdW": [-7.8, -5.5, -3.9], "spread": [1.1, 0.9, 0.7]}, "notes_on_the_results": {"doubts": ["This is of H₂'s binding. No bound state of the whole molecule was found.", "The layer is crowded, in that its weakest molecule gains 0.5 eV less than a lone one in r²SCAN+rVV10. Any one molecule's loss can relieve that, so a fast loss may only thin the layer."]}}}, "SiOCH": {"no_layer": "No layer was built, since by r²SCAN+rVV10 the whole molecule leaves within a second even at 100 °C, and no reaction that was found would leave a lasting product within an hour at 1 kPa and up to 400 °C."}}, "precursor_on_a_full_layer": {"Cu(111)": {"cell": "1.48 nm², with 204 atoms in the slab and its layer, 2×2 k-points and a cutoff of 540 eV", "doubts": ["Some of these results are doubtful; see the notes after them."], "whole_molecule": {"held_by": "the charge that it has traded with the surface, with no bond or hydrogen bond, going by distances", "shortest_distances_Å": {"its O to an inhibitor's H": 2.39}, "height_of_its_Ru_above_the_undisturbed_layer's_highest_heavy_atom_Å": 2.9, "bader_charge_of_the_bound_molecule_e": -0.51, "binding_energy_eV": {"r²SCAN+rVV10": -0.93, "rev-vdW-DF2": -0.81, "optB88-vdW": -0.94, "spread": "0.13 eV (14%)"}, "vibrations": "estimated", "desorption": {"log10_prefactor_per_second_at_250_C": 15.4, "log10_rate_constant_per_second": {"r²SCAN+rVV10": [5.6, 7.5, 8.8], "rev-vdW-DF2": [7.1, 8.7, 9.8], "optB88-vdW": [5.5, 7.4, 8.7], "spread": [1.6, 1.3, 1.1]}}}, "fastest_reaction_by_r²SCAN+rVV10_at_250_C": {"equation": "[C₆H₄S]H* + RuO₄ → [C₆H₄S]ORuO₂(OH)*, where the inhibitor's group is in square brackets", "sort": "an attack at a C–H bond of the inhibitor's, whose carbon is bonded to C", "lengths_at_its_top_Å": {"C–H, parting": 1.17, "H–O, forming": 1.51, "C–O, forming": 1.77}, "vibrations": "estimated", "log10_prefactor_per_second_at_250_C": 11.6}, "notes_on_the_results": {"doubts": ["The bound precursor is partly or wholly an ion, with no bond to the face or the layer. Such ions repel, so this binding holds only for about one to a cell, and doesn't show that they would fill the sites. No hybrid checked that transfer of charge, which semilocal functionals tend to overstate."]}}}, "precursor_on_a_layer_with_one_molecule_missing": {"Cu(111)": {"cell": "1.48 nm², with 192 atoms in the slab and its layer, 2×2 k-points and a cutoff of 540 eV", "doubts": ["Some of these results are doubtful; see the notes after them."], "whole_molecule": {"held_by": "the charge that it has traded with the surface, with no bond or hydrogen bond, going by distances", "shortest_distances_Å": {"its Ru to an inhibitor's H": 3.03}, "height_of_its_Ru_above_the_undisturbed_layer's_highest_heavy_atom_Å": 2.2, "bader_charge_of_the_bound_molecule_e": -0.53, "binding_energy_eV": {"r²SCAN+rVV10": -0.9, "rev-vdW-DF2": -0.7, "optB88-vdW": -0.84, "spread": "0.20 eV (22%)"}, "vibrations": "estimated", "desorption": {"log10_prefactor_per_second_at_250_C": 15.4, "log10_rate_constant_per_second": {"r²SCAN+rVV10": [6.0, 7.8, 9.0], "rev-vdW-DF2": [8.4, 9.8, 10.6], "optB88-vdW": [6.7, 8.4, 9.5], "spread": [2.4, 2.0, 1.6]}}}, "notes_on_the_results": {"doubts": ["The whole precursor binds more strongly once it has entered between the inhibitors, which is listed as a reaction.", "The bound precursor is partly or wholly an ion, with no bond to the face or the layer. Such ions repel, so this binding holds only for about one to a cell, and doesn't show that they would fill the sites. No hybrid checked that transfer of charge, which semilocal functionals tend to overstate."]}}}, "comparison": {"about": "These are calculated steps on ideal slabs, and no forecast of whether or where a film grows, even where the methods agree. A rule that we built on such steps called 22 of 50 published cases of selective deposition rightly (44%), where always saying “no selectivity” gets 25. What follows comes from the same states as the rates above. The precursor's uptake is how often an empty site gains it for at least a second. Where the bound molecule stays that long, every collision is assumed to count, less any that a calculated saddle before that state turns back. Otherwise it's the collisions times the chance of its likeliest reaction that leaves its central atom there. It has a range where a product can fall back or carry that atom off, or where the whole molecule, if it ignored its neighbours, would fill most sites but leaves within a second, as the further step that uses that state up takes a second or no time. Where r²SCAN+rVV10 has a by-product leave within that second, its calculated exit is the further step, and gives no range. By our own criterion the inhibitor stays where a lone molecule takes the layer's form within 100 s at 100 Pa, and then can't return to the gas within a second. A form that loses an H to a metal, or an acidic one to a bare metallic nitride's N or a metal's adsorbed O (whose hop to the metal is assumed), stays instead unless it's over 0.2 eV uphill in free energy, with that H adsorbed or gone as H₂ at 0.1 Pa, and always where we lack the H's energy. The layer is then taken to be complete, unless heat removes one of its molecules, or takes one over the top of a scission on a metal (other than a β hydrogen's), within a second, which may only thin it, and the precursor then has no rate. Nor has it where a form that wouldn't last crosses such a top, or loses one of two fragments other than H, sooner than it returns to the gas. Otherwise, where no form stays the surface is taken to be clean, though a few molecules may still break there, and where only another form does, whose layer wasn't calculated, the precursor has no rate. A layer is full by our own cut-off on what a further molecule gains, and a missing molecule's site is as it was before the inhibitor came. Further bonds, cross-links and reactions of a molecule's leftover ligands are left out, and only a few sorts of loss were searched. A form that has given off a by-product is assumed not to return, though on a hydroxylated oxide it might, by taking a neighbouring OH's proton.", "the_inhibitor's_fate": {"Cu(111)": {"r²SCAN+rVV10": ["stays", "stays", "stays"], "rev-vdW-DF2": ["stays", "stays", "thins or decomposes"], "optB88-vdW": ["stays", "stays", "thins or decomposes"]}, "SiOCH": {"r²SCAN+rVV10": ["reacts too slowly to stay", "reacts too slowly to stay", "reacts too slowly to stay"], "rev-vdW-DF2": ["reacts too slowly to stay", "reacts too slowly to stay", "reacts too slowly to stay"], "optB88-vdW": ["reacts too slowly to stay", "reacts too slowly to stay", "reacts too slowly to stay"], "HSE06-D3(BJ)": ["reacts too slowly to stay", "reacts too slowly to stay", "reacts too slowly to stay"], "ωB97M-V": ["reacts too slowly to stay", "reacts too slowly to stay", "reacts too slowly to stay"]}}, "log10_of_the_precursor's_uptake_on_Cu(111)_over_that_on_SiOCH": {"without the inhibitor": {"r²SCAN+rVV10": [13.2, 11.5, 10.2], "rev-vdW-DF2": [13.8, 11.9, 10.6], "optB88-vdW": [12.0, 10.5, 9.5], "spread": [1.8, 1.4, 1.1]}}, "at_250_C": {"the inhibitor": "By r²SCAN+rVV10, on Cu(111) the inhibitor stays, and on SiOCH it reacts too slowly to stay.", "without the inhibitor": "By r²SCAN+rVV10, on Cu(111) the precursor binds by 3.6 eV and stays, and is assumed to be taken up at every collision, which is an upper limit, as any barrier on its way in is left out. On SiOCH the precursor is taken up by reacting (C–H* + RuO₄ → C–(RuO₄·H)*), at about 10^-7 s⁻¹. On SiOCH a reaction whose path wasn't found could be faster. Its calculated uptake is at least tenfold faster on Cu(111) by all 3 methods."}}, "run_times": {"about": "Measured hours of all the calculations that this pair draws on, most of which other records share. A card is a GPU.", "programs": ["dft", "dft", "PET-MAD-S 1.6.0", "dft-python", "simple-dftd3 1.7"], "r²SCAN+rVV10": {"core_hours": 1723.47}, "rev-vdW-DF2": {"core_hours": 248.46}, "optB88-vdW": {"core_hours": 255.11}, "HSE06-D3(BJ)": {"core_hours": 0.18, "card_hours": 0.09}, "ωB97M-V": {"core_hours": 0.44, "card_hours": 0.2}, "searches, and other runs": {"core_hours": 494.96, "card_hours": 0.21}}}